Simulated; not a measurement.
{"material": "amorphous SiO₂/largely crystalline HfO₂ with an oxide layer of 50% Cs and 50% Tl", "family": "dipole layers between amorphous silica and largely crystalline hafnia", "design": {"dopant": "Tl", "codopant": "Cs", "share": 50}, "added_cations_1e14_per_cm2": {"Cs": 3.63, "Tl": 3.63}, "method": "Learned potentials made this structure. NEP89 quenched the two films, and PET-MAD relaxed them, and then, with every mass set to 25 u, melted the middle of the stack at 5000 K, held it at 3200 K for 4.5 ps, cooled it to 1400 K in 9 ps and then to 100 K, and relaxed it. r²SCAN at 500 eV (PAW, Γ point, dipole correction) then relaxed it for up to 12 steps, towards 0.12 eV/Å. Atoms tagged 0 stayed where the potentials put them, and those tagged 2 moved as one body. The undoped stacks' and crystalline oxides' values were calculated beforehand in the DFT code, with the same PAW files. A threshold shift is the vacuum step of a blank, which is the same stack with a layer of HfO₂, less this stack's.", "check_against_measurements": "This method missed its check: for six elements, differences between mean shifts were 0.32 V off, where 0.25 was allowed and predicting no change gives 0.44. That supports a large change's direction, and not its size. The other quantities are unchecked. No measured shift was compared for Cs. No measured shift was compared for Tl.", "limits": "There is no silicon channel, gate metal or fixed charge, and the layer was put at the interface by hand. The potentials have no explicit long-range electrostatics. PET-MAD's energies favour large dipoles more than r²SCAN's do, so it probably exaggerates differences between layers. The slab's free faces can set its gap. The melt's height is fixed by an assumed volume for each oxide, which the added thickness mostly repeats.", "note": "This is one small glass. Its step scatters from glass to glass by 0.6 to 1.2 V, depending on the layer, so only the mean of many is a prediction. A state's shares are as the DFT code divides it among the atoms, and another division would give other shares.", "zero_of_the_shifts": "The blank only adds HfO₂ to HfO₂, which should shift nothing, yet its vacuum step lies 0.26 ± 0.05 V from that of the stack with no layer, for an unknown cause. So the zero of these shifts is unsure by about that much, and those from the blank were mostly more negative than the measured ones.", "threshold_shift_of_all_cells_V": {"mean": -1.722, "standard_error": 0.103, "cells": 122, "mean_from_the_stack_with_no_layer": -1.457}, "r2SCAN": {"vacuum_step_hafnia_less_silica_eV": 0.636, "slab_gap_eV": 0.253, "highest_filled_state_shares": {"Si": 0.0, "O": 0.57, "Hf": 0.02, "Cs": 0.03, "Tl": 0.37}, "lowest_empty_state_shares": {"Si": 0.0, "O": 0.51, "Hf": 0.02, "Cs": 0.04, "Tl": 0.44}, "threshold_shift_V": -2.163, "largest_force_left_eV_per_angstrom": 0.072, "dopants": {"Cs": {"effective_coordination_number": 4.96, "oxygen_bond_angstrom": 3.06, "share_of_its_oxygens_on_Si": 0.5, "share_of_its_oxygens_on_Hf": 0.5}, "Tl": {"effective_coordination_number": 2.97, "oxygen_bond_angstrom": 2.333, "share_of_its_oxygens_on_Si": 0.11, "share_of_its_oxygens_on_Hf": 0.89}}, "Si_O_Si_bridges": 46, "oxygens_on_one_Si": 2, "O_O_bonds": 0}, "structure_from_the_learned_potentials": {"cell_angstrom": [10.5, 10.5, 30.0], "elements": "Si O O O O O O O O O Si O Si O O Si Si Si O O O O Si O O O O O Si O O Si O O O Si Si O O O O O O O O Si O Si O O Si Si Si O Si Si Si Si O O Si O O Si O O O Si O O Si O O O Hf Hf Hf O O Hf Hf O O O O Hf O O O Hf O O Hf O O O Hf O O Hf Hf Hf O Hf O O O O Hf O Hf O O O Hf Hf O O O O Hf O Hf O Hf O O O O Hf O O O O O O O Hf O O O O Hf Hf O Cs Tl O O Cs O Tl Tl Tl Cs Cs", "tags": "101111111000101100001001001001001111110001001000101111111000110011000111211211111111222211121212121221211221222221112122212122121222112111211222111111111111", "positions_angstrom": [[6.876, 4.282, 11.639], [1.604, 3.578, 8.696], [9.036, 1.705, 9.541], [10.409, 3.475, 10.78], [7.854, 5.507, 11.999], [8.135, 9.809, 10.029], [7.192, 0.038, 12.575], [5.977, 4.63, 10.307], [5.578, 9.566, 10.657], [5.848, 6.997, 9.059], [1.526, 3.075, 7.163], [8.261, 9.441, 5.432], [9.246, 2.364, 10.978], [1.726, 1.472, 7.098], [9.856, 7.037, 12.033], [0.696, 7.852, 11.703], [8.939, 3.014, 6.078], [4.393, 4.19, 7.105], [9.164, 0.213, 7.555], [5.529, 4.785, 6.047], [3.906, 1.134, 10.34], [5.599, 0.946, 6.261], [9.341, 0.075, 5.938], [0.532, 9.33, 12.4], [7.541, 5.536, 7.617], [2.897, 3.779, 6.5], [4.465, 3.411, 14.96], [0.413, 10.182, 5.676], [8.28, 0.438, 8.876], [2.0, 7.15, 12.346], [4.138, 5.215, 8.338], [7.196, 8.347, 6.064], [1.897, 4.985, 10.932], [7.416, 8.059, 11.784], [0.834, 0.132, 10.135], [0.659, 0.317, 11.746], [1.551, 9.314, 9.499], [5.97, 4.12, 12.943], [1.435, 9.415, 7.916], [3.192, 10.084, 6.028], [8.231, 4.339, 5.375], [9.884, 1.267, 12.028], [5.116, 2.912, 7.801], [6.744, 0.899, 8.591], [8.458, 6.739, 9.747], [7.1, 5.345, 6.057], [7.702, 2.66, 7.102], [7.386, 6.855, 8.56], [3.039, 9.19, 10.107], [7.171, 6.848, 5.377], [1.473, 3.55, 10.315], [4.979, 5.751, 9.632], [2.951, 1.977, 11.353], [7.848, 3.004, 11.458], [4.336, 10.143, 9.857], [8.388, 6.867, 11.358], [7.078, 9.619, 11.329], [1.708, 10.411, 6.659], [7.702, 8.119, 7.594], [9.097, 1.572, 5.287], [4.442, 3.838, 13.456], [3.512, 5.166, 13.111], [4.488, 10.1, 8.257], [6.295, 1.896, 7.399], [0.789, 8.015, 10.095], [2.043, 0.959, 12.286], [5.653, 8.899, 6.082], [4.717, 10.113, 6.648], [10.487, 3.394, 6.589], [3.922, 2.685, 12.416], [2.886, 5.89, 11.818], [4.053, 6.355, 10.799], [4.611, 5.974, 24.713], [1.033, 5.976, 21.1], [4.991, 5.972, 19.215], [6.05, 9.477, 23.186], [10.238, 2.563, 19.196], [3.799, 4.065, 18.981], [1.1, 7.652, 19.059], [7.709, 0.698, 20.578], [2.473, 7.759, 20.554], [3.835, 0.848, 18.998], [6.293, 2.479, 21.117], [6.288, 5.968, 21.011], [2.17, 5.976, 24.662], [0.8, 2.476, 23.181], [9.862, 9.476, 24.713], [4.935, 0.727, 22.895], [3.84, 7.746, 19.05], [5.02, 2.458, 19.537], [8.814, 9.435, 20.728], [10.184, 7.726, 22.899], [5.007, 9.539, 19.163], [4.936, 7.725, 22.9], [6.306, 4.126, 19.081], [10.186, 4.227, 22.897], [10.274, 9.429, 19.16], [2.17, 2.476, 24.655], [9.07, 0.705, 19.058], [8.716, 4.224, 24.29], [6.053, 2.476, 23.192], [7.678, 4.261, 20.557], [9.862, 5.975, 24.713], [7.678, 7.734, 20.541], [9.094, 7.622, 18.978], [4.935, 4.225, 22.899], [2.211, 0.724, 22.699], [8.827, 5.999, 20.946], [0.801, 5.977, 23.187], [2.17, 9.48, 24.66], [3.463, 4.224, 24.287], [7.42, 2.479, 24.669], [7.463, 4.221, 22.706], [8.778, 2.52, 20.709], [2.422, 4.194, 20.562], [10.261, 5.998, 19.517], [7.463, 0.731, 22.706], [3.521, 5.93, 20.723], [7.462, 7.726, 22.705], [4.61, 9.475, 24.71], [3.464, 0.724, 24.285], [10.055, 2.415, 17.215], [6.05, 5.975, 23.189], [1.05, 4.306, 19.082], [3.464, 7.724, 24.288], [7.42, 9.479, 24.66], [6.299, 9.473, 21.007], [2.213, 4.227, 22.701], [1.041, 9.48, 20.996], [8.715, 7.725, 24.289], [9.864, 2.474, 24.71], [10.184, 0.725, 22.895], [10.27, 9.65, 17.154], [1.037, 2.492, 21.02], [4.611, 2.473, 24.714], [4.919, 5.947, 17.216], [3.55, 9.526, 20.734], [2.413, 0.732, 20.546], [7.42, 5.977, 24.662], [5.005, 9.419, 17.189], [6.356, 7.697, 19.02], [2.213, 7.725, 22.704], [0.8, 9.476, 23.185], [8.716, 0.725, 24.29], [3.578, 2.471, 20.956], [5.076, 0.515, 14.754], [1.294, 1.024, 16.555], [1.092, 0.778, 19.034], [6.351, 0.825, 19.087], [2.476, 8.054, 16.487], [9.046, 4.4, 18.985], [8.347, 0.762, 16.884], [2.972, 4.485, 16.614], [6.303, 7.691, 16.57], [8.974, 8.913, 14.527], [7.42, 4.245, 16.309]]}, "structure_after_r2SCAN": {"cell_angstrom": [10.5, 10.5, 30.0], "elements": "Si O O O O O O O O O Si O Si O O Si Si Si O O O O Si O O O O O Si O O Si O O O Si Si O O O O O O O O Si O Si O O Si Si Si O Si Si Si Si O O Si O O Si O O O Si O O Si O O O Hf Hf Hf O O Hf Hf O O O O Hf O O O Hf O O Hf O O O Hf O O Hf Hf Hf O Hf O O O O Hf O Hf O O O Hf Hf O O O O Hf O Hf O Hf O O O O Hf O O O O O O O Hf O O O O Hf Hf O Cs Tl O O Cs O Tl Tl Tl Cs Cs", "tags": "101111111000101100001001001001001111110001001000101111111000110011000111211211111111222211121212121221211221222221112122212122121222112111211222111111111111", "positions_angstrom": [[6.8, 4.292, 11.671], [1.604, 3.578, 8.696], [9.009, 1.716, 9.544], [10.352, 3.515, 10.76], [7.742, 5.541, 12.057], [8.118, 9.792, 10.008], [7.205, 0.057, 12.542], [5.89, 4.65, 10.352], [5.53, 9.636, 10.672], [5.848, 6.997, 9.059], [1.526, 3.075, 7.163], [8.261, 9.441, 5.432], [9.195, 2.399, 10.974], [1.726, 1.472, 7.098], [9.778, 7.047, 12.052], [0.604, 7.88, 11.705], [8.939, 3.014, 6.078], [4.393, 4.19, 7.105], [9.164, 0.213, 7.555], [5.529, 4.785, 6.047], [3.816, 1.166, 10.308], [5.599, 0.946, 6.261], [9.341, 0.075, 5.938], [0.42, 9.355, 12.41], [7.541, 5.536, 7.617], [2.897, 3.779, 6.5], [4.227, 3.473, 14.928], [0.413, 10.182, 5.676], [8.28, 0.438, 8.876], [1.926, 7.195, 12.33], [4.138, 5.215, 8.338], [7.196, 8.347, 6.064], [1.874, 5.005, 10.917], [7.33, 8.066, 11.742], [0.77, 0.136, 10.134], [0.58, 0.335, 11.743], [1.505, 9.322, 9.503], [5.886, 4.07, 12.972], [1.435, 9.415, 7.916], [3.192, 10.084, 6.028], [8.231, 4.339, 5.375], [9.828, 1.307, 12.028], [5.116, 2.912, 7.801], [6.744, 0.899, 8.591], [8.436, 6.704, 9.765], [7.1, 5.345, 6.057], [7.702, 2.66, 7.102], [7.386, 6.855, 8.56], [2.994, 9.215, 10.113], [7.171, 6.848, 5.377], [1.414, 3.58, 10.306], [4.944, 5.783, 9.633], [2.848, 2.004, 11.315], [7.797, 3.044, 11.443], [4.286, 10.171, 9.848], [8.313, 6.865, 11.37], [7.048, 9.64, 11.298], [1.708, 10.411, 6.659], [7.702, 8.119, 7.594], [9.097, 1.572, 5.287], [4.32, 3.898, 13.422], [3.499, 5.276, 13.066], [4.488, 10.1, 8.257], [6.295, 1.896, 7.399], [0.724, 8.034, 10.097], [1.972, 0.975, 12.273], [5.653, 8.899, 6.082], [4.717, 10.113, 6.648], [10.487, 3.394, 6.589], [3.788, 2.785, 12.352], [2.835, 5.964, 11.774], [3.98, 6.443, 10.74], [3.782, 6.359, 24.492], [0.248, 6.354, 20.853], [4.208, 6.32, 19.075], [5.221, 9.862, 22.965], [9.431, 2.955, 19.057], [3.017, 4.472, 18.733], [0.33, 8.03, 18.837], [6.907, 1.077, 20.376], [1.686, 8.119, 20.35], [3.047, 1.2, 18.76], [5.495, 2.86, 20.872], [5.477, 6.35, 20.76], [1.34, 6.361, 24.44], [-0.03, 2.862, 22.96], [9.033, 9.861, 24.491], [4.106, 1.112, 22.674], [3.082, 8.106, 18.84], [4.245, 2.835, 19.303], [8.036, 9.808, 20.549], [9.355, 8.111, 22.677], [4.212, 9.936, 19.016], [4.107, 8.11, 22.678], [5.516, 4.513, 18.853], [9.356, 4.612, 22.676], [9.512, 9.801, 19.043], [1.34, 2.862, 24.433], [8.302, 1.06, 18.863], [7.886, 4.61, 24.068], [5.224, 2.861, 22.97], [6.873, 4.639, 20.359], [9.033, 6.361, 24.491], [6.897, 8.118, 20.348], [8.319, 8.043, 18.736], [4.106, 4.61, 22.677], [1.382, 1.109, 22.478], [8.028, 6.392, 20.706], [-0.029, 6.362, 22.965], [1.34, 9.865, 24.438], [2.634, 4.609, 24.066], [6.591, 2.864, 24.447], [6.634, 4.607, 22.484], [7.981, 2.893, 20.506], [1.609, 4.574, 20.345], [9.47, 6.378, 19.299], [6.634, 1.116, 22.484], [2.745, 6.293, 20.513], [6.633, 8.111, 22.484], [3.781, 9.86, 24.489], [2.634, 1.109, 24.063], [9.246, 2.743, 16.982], [5.22, 6.36, 22.967], [0.257, 4.687, 18.826], [2.635, 8.11, 24.067], [6.591, 9.864, 24.438], [5.497, 9.849, 20.738], [1.384, 4.613, 22.479], [0.246, 9.864, 20.741], [7.885, 8.11, 24.067], [9.034, 2.86, 24.488], [9.355, 1.11, 22.673], [9.68, 10.092, 16.922], [0.226, 2.896, 20.773], [3.782, 2.858, 24.492], [4.192, 6.296, 16.903], [2.758, 9.904, 20.524], [1.636, 1.124, 20.359], [6.591, 6.362, 24.44], [4.269, 9.813, 16.96], [5.586, 8.04, 18.795], [1.383, 8.111, 22.483], [-0.029, 9.861, 22.964], [7.886, 1.111, 24.068], [2.782, 2.858, 20.693], [4.754, 0.531, 14.308], [0.594, 1.495, 16.532], [0.318, 1.195, 18.838], [5.574, 1.208, 18.853], [1.76, 8.359, 16.299], [8.256, 4.756, 18.788], [7.719, 0.992, 16.657], [2.574, 4.654, 16.334], [5.497, 8.087, 16.514], [8.648, 8.874, 14.477], [6.861, 4.559, 16.16]]}, "run_times": ["melt and quench of 2 cells with the learned potential PET-MAD, 64 runs (156 atoms): 1,880 to 4,487 s each on 4 vCPUs (AMD EPYC, Intel Xeon).", "r²SCAN relaxation, 124 runs (156 atoms): 123 to 1,184 s each on 16 vCPUs (AMD EPYC, Intel Xeon).", "HSE06 single point, 4 runs (156 atoms): 455 to 1,571 s each on 16 vCPUs (AMD EPYC, Intel Xeon)."]}